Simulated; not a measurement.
{"formula": "ZrMo2", "space_group": "Fd-3m", "property": "relaxed structure and ground state", "method": {"name": "SCAN", "program": "VASP 6.6.1", "in_general": "The crystal is relaxed with density functional theory in VASP, a plane-wave PAW code, using SCAN, a meta-GGA functional, with spin. DFT starts from a learned potential's guess (PET-MAD or PET-OMat) where that lies near the starting structure, and from the starting structure too where the guess goes far. A few collinear magnetic orders are tried wherever a moment survives, and the relaxation keeps the starting symmetry unless such an order lowers it. All this is at 0 K, for perfectly ordered crystals, without zero-point energy, spin–orbit coupling, a Hubbard U or long-range dispersion forces. VASP gives the energies, forces and stresses, and our own optimiser moves the atoms and the cell, with the stress corrected for the finite cutoff."}, "structure": {"origin_choice": 2, "cell": {"a": 7.575}, "sites": [["Zr", "8a", 0.125, 0.125, 0.125], ["Mo", "16d", 0.5, 0.5, 0.5]], "relaxed_in": "SCAN", "starting_structure": "a measured one from the Crystallography Open Database", "before_relaxation": {"space_group": "Fd-3m", "origin_choice": 2, "cell": {"a": 7.587}, "sites": [["Zr", "8a", 0.125, 0.125, 0.125], ["Mo", "16d", 0.5, 0.5, 0.5]]}}, "values": {"volume_Å3_per_atom": 18.11, "density_g_per_cm3": 8.65, "formation_energy_eV_per_atom": -0.138, "band_gap_eV": 0.0, "magnetic_order": "none"}, "measured": ["Measured at an unlisted temperature: a = 7.587 Å (Rapp, Journal of the Less-Common Metals 21, 27, 1970; COD 1522745). The relaxed volume is 0.5% smaller."], "notes_on_the_results": {"notes": ["Relaxed ZrMo₂: space group Fd-3m, 6 atoms in the primitive cell, 18.11 Å³ per atom, 8.65 g/cm³", "Neighbours: Zr has 12 Mo at 3.14 Å and 4 Zr at 3.28 Å. Mo has 6 Mo at 2.68 Å and 6 Zr at 3.14 Å [icosahedron].", "Formation energy: −0.138 eV per atom, from ω-Zr (space group P6/mmm; SCAN puts this form 15 meV per atom lower than hcp Zr) and bcc Mo (space group Im-3m).", "Magnetism: no moments. No lower state came from starting with parallel spins.", "Band gap (SCAN): none, so it is a metal. The density of states at the Fermi level, averaged over about 0.1 eV, is 0.51 per eV per atom."]}, "run_times": {"this_calculation": ["VASP, SCAN single point, 4 runs (6 atoms): from 59 s (6×6×6 k-mesh, light settings) to 27 min (6×6×6 k-mesh, spin-polarised, light settings) on 4 vCPUs (Intel Xeon), summing to 38 min.", "The learned potential PET-OMat, finite-difference Hessian to precondition DFT's relaxation (6 atoms): 7 s on 4 vCPUs (AMD EPYC).", "VASP, SCAN relaxation (6 atoms, 6×6×6 k-mesh, 3 steps): 2.6 min on 4 vCPUs (Intel Xeon).", "VASP, SCAN single point with band energies (6 atoms, 432 k-points, bands at 45 k-points): 2.8 min on 4 vCPUs (Intel Xeon).", "Together these used 2.9 vCPU-hours."]}}